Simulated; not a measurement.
{"formula": "YCuS2", "space_group": "P-42_1m", "property": "effective masses", "method": {"name": "r²SCAN without spin–orbit coupling or phonons, as the bare bands' conductivity masses, averaged over each edge's carriers at 300 K", "program": "The DFT code and BoltzTraP2 26.3.1", "known_error": "In our tests against HSE06 with spin–orbit coupling, r²SCAN's mean masses were 8% off for the electrons of 12 semiconductors and 13% off for the holes of nine, which were mostly too light."}, "notes": ["A carrier's mass is the harmonic mean over directions.", "The distance to the next band is the least at one k-point, among the states within 0.1 eV of the edge.", "The remaining notes are on the crystal's structure and ground state.", "r²SCAN puts Cu's and Ag's filled d levels too high, so such a compound's gap is typically 0.6 to 1.1 eV too narrow, and can close."], "caution": "The crystal's structure or ground state is in some doubt; see the notes after the results.", "values": {"electron_mass_mₑ": 0.47, "electron_masses_by_direction_mₑ": {"in the ab plane": 0.65, "along c": 0.31}, "electron_density_of_states_mass_mₑ": 0.46, "effective_density_of_conduction_states_at_300_K_per_cm3": 7.9e+18, "conduction_bottom_at": "Γ", "distance_to_the_next_conduction_band_eV": 0.11, "hole_mass_mₑ": 1.3, "hole_masses_by_direction_mₑ": {"in the ab plane": 1.7, "along c": 0.92}, "hole_density_of_states_mass_mₑ": 1.6, "effective_density_of_valence_states_at_300_K_per_cm3": 5.1e+19, "valence_top_at": "Γ", "distance_to_the_next_valence_band_eV": 0.0}, "structure": {"cell": {"a": 6.247, "c": 4.205}, "sites": [["Y", "2c", 0, 0.5, 0.2781], ["Cu", "2a", 0, 0, 0], ["S", "4e", 0.1999, 0.6999, 0.7779]], "relaxed_in": "r²SCAN", "starting_structure": "a calculated one from the Alexandria database"}, "ground_state": {"method": "r²SCAN", "program": "dft", "energy_above_hull_meV_per_atom": 46, "magnetic_order": "none"}, "notes_on_the_results": {"notes": ["The remaining notes are on the crystal's structure and ground state.", "The crystal lies 46 meV per atom above another structure of this formula, one from the Materials Project in space group Pnma."]}, "run_times": {"this_property": ["r²SCAN single point with band energies, 2 runs (8 atoms, 54 k-points): 17 s (bands at 42 k-points) and 30 s (bands at 67 k-points) on 4 vCPUs (Intel Xeon).", "r²SCAN single point with band energies, 4 runs (8 atoms, 54 k-points): from 8 s (bands at 187 k-points) to 16 s (bands at 249 k-points) on 16 vCPUs, summing to 49 s.", "BoltzTraP2, band interpolation and Boltzmann transport (8 atoms, 6 bands, 517 irreducible k-points): 26 s on 4 vCPUs (AMD EPYC).", "Together these used 18 vCPU-minutes."]}}